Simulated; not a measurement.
{"formula": "ZrGeTeSe3", "space_group": "Cmc2_1", "property": "band gap under pressure", "method": {"name": "r²SCAN+rVV10, from cells of slightly less and more volume with the shape and atoms relaxed, at 0 K", "program": "dft", "known_error": "In our tests of r²SCAN on nine mostly stiff crystals without moments, the gap's dE/d ln V was on average 1.0 eV from the measured one and its dE/dP 7 meV per GPa, though a soft crystal's error per GPa can be many times that."}, "notes": ["Its molecules, chains or layers are only weakly bound to one another, so the modulus, and any slope per GPa, is rough.", "The slopes leave out spin–orbit coupling, which can change them.", "The remaining notes are on the crystal's structure and ground state.", "Without spin–orbit coupling, a narrow gap in r²SCAN+rVV10 of a compound of Sb, Te, Hg or Tl can be too wide as well as too narrow."], "structure": {"cell": {"a": 3.82, "b": 16.163, "c": 10.479}, "sites": [["Zr", "4a", 0, 0.154, 0], ["Ge", "4a", 0, 0.2768, 0.194], ["Te", "4a", 0, 0.1117, 0.7153], ["Se", "4a", 0, 0.2332, 0.4192], ["Se", "4a", 0, 0.3958, 0.6766], ["Se", "4a", 0, 0.4676, 0.4803]], "relaxed_in": "r²SCAN+rVV10", "starting_structure": "a calculated one from the Open Quantum Materials Database"}, "values": {"gap_slope_with_pressure_meV_per_GPa": -102, "gap_slope_with_log_volume_eV": 2.32, "least_direct_gap_slope_with_log_volume_eV": 2.56, "hydrostatic_bulk_modulus_GPa": 22.6}, "ground_state": {"method": "r²SCAN+rVV10", "program": "dft", "energy_above_hull_meV_per_atom": 43, "band_gap_eV": 0.94, "band_gap_with_spin_orbit_eV": 0.89, "magnetic_order": "none"}, "notes_on_the_results": {"notes": ["With 2% less and more volume (steps of 0.02 in ln V), and the shape and atoms relaxed, the pressure changes by +0.50 and −0.41 GPa, which is a bulk modulus of 22.6 GPa. Each 1% of volume changes a by 0.11%, b by 0.77% and c by 0.12%.", "The r²SCAN+rVV10 gap changes by −47 meV when squeezed and by +46 meV when stretched, so dE/d ln V is 2.32 eV and dE/dP is −102.4 meV per GPa.", "The least direct gap changes by −53 meV when squeezed and by +49 meV when stretched, so its dE/d ln V is 2.56 eV and its dE/dP is −112.9 meV per GPa."]}, "run_times": {"this_property": ["r²SCAN+rVV10 relaxation in a fixed cell, 6 runs (12 atoms, 120 k-points): from 15 s to 38 s (both of those: 6 steps) on 16 vCPUs, summing to 2.6 min.", "r²SCAN+rVV10 single point with band energies, 3 runs (12 atoms, bands at 55 k-points): from 9 s to 30 s (both of those: 80 k-points) on 16 vCPUs, summing to 58 s.", "Together these used 57 vCPU-minutes."]}}